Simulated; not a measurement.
{"material": "amorphous Al₂Hf₂O₇ on SiGe", "family": "amorphous insulators on silicon, germanium and other cubic channels", "design": {"channel": "SiGe", "host": "Al", "guest": "Hf", "share": 0.5, "nitrogen": 0}, "what": "one periodic stack of amorphous Al₂Hf₂O₇ and SiGe(001), with two interfaces", "formula": "Al24Hf24Ge44O100Si44", "method": "A stack is periodic, with two abrupt interfaces on SiGe(001), and has no native oxide, interlayer, hydrogen or fixed charge. The insulator has just enough extra anions to take the electrons of the faces' cut bonds. The channel is an unstrained, ordered cell of eight atoms, and not a random alloy. The insulator was melted and quenched between the faces by the learned potential PET-MAD, with every mass set to 25 u, under restraints that keep the channel whole, its back bonds free of anions, the anions apart and the film unpolarised. Then r²SCAN relaxed it for up to about eight steps at one k-point, with the channel's inner planes held, and lined up the two sides by the potentials at their atoms. The insulator's edges are medians over 6 cells of the glass alone, which PET-MAD quenched and r²SCAN relaxed. They are from PBE0 with 1/ε∞ of exact exchange, in one snapshot of PET-MAD's zero-point and 300 K vibrations. The channel's edges are HSE06's at r²SCAN's lattice, with the valence edge raised as spin–orbit coupling raises r²SCAN's. The code is our DFT code, but for the channel's lattice and spin–orbit shift and the glass's ε∞, which are VASP's.", "check_against_measurements": {"summary": "This method failed its check, against internal photoemission from one group on 12 channels and photoemission from seven groups on silicon. Between channels, a change in the insulator's conduction edge over the channel's valence edge was 0.68 eV off (root mean square), where 0.5 was allowed and predicting no change gives 0.70. A change of insulator was 0.69 eV off for electrons, against 0.64, and 0.87 for holes, against 0.92. Without silica, both were about twice as far off as predicting no change. Against internal photoemission, the conduction edges of insulators other than silica lay 0.5 eV too low on silicon, on average, and 0.5 eV too high on germanium. Barriers for holes were 0.7 eV too high on average, and Al₂O₃'s and HfO₂'s on silicon 0.9 to 2.3 eV too high. Nine of the alloy channels weren't compared, SiGe among them. The channel's gap, which the barrier for electrons subtracts, is unchecked, as are the density, the permittivity and the bonds.", "properties": {}}, "caveats": ["The potential feels no long-range field, and it sets where the ions near the interface end up, and so the interface's dipole. Melting eight pairs again in r²SCAN moved their mean barriers by up to 0.7 eV, and the standard errors leave that out.", "A stack has a gap if r²SCAN gives it over 0.3 eV at its one k-point. The others are averaged in, and the mean is unsound if they are the majority.", "By our own rule, a cell is partly crystallised if its cations' strongest Bragg peak is over half a perfect crystal's. Glassy ones have 0.15 to 0.4 of it, and some lie between.", "The hybrid's gaps of these glasses can miss those of real films by about 2 eV either way. Silica's is 9.9 eV against a measured 8.9 (Afanas'ev and Stesmans, 2000)."], "this_stack": {"electron_barrier_ev": 1.773, "hole_barrier_ev": 3.989, "r2scan_gap_at_one_k_point_ev": 1.089}, "mean_of_all_stacks": {"electron_barrier_ev": 2.212, "hole_barrier_ev": 3.549, "percent_with_a_gap": 90.0}, "partly_crystallised": false, "strongest_bragg_peak_of_the_cations": 0.156, "mean_atom_of_the_channel_faces": {"bonds_to_insulator_anions": 2.0, "bonds_to_insulator_cations": 0.0, "bonds_along_the_face": 0.0, "share_with_under_four_bonds": 0.0}, "largest_force_left_ev_angstrom": 0.086, "quench_ps": 14.4, "structure_from_learned_potential": {"lattice_angstrom": [[11.106, 0.0, 0.0], [0.0, 11.106, 0.0], [0.0, 0.0, 31.114]], "sites_fractional": [["Si", 0.032, 0.02, 0.45], ["Ge", 0.2305, 0.2371, 0.4416], ["Si", 0.9882, 0.4731, 0.4455], ["Ge", 0.2715, 0.7584, 0.4451], ["Si", 0.4751, 0.9712, 0.445], ["Ge", 0.7759, 0.2705, 0.4501], ["Si", 0.5314, 0.5187, 0.4507], ["Ge", 0.7268, 0.7466, 0.4404], ["Si", 0.1122, 0.3691, 0.3975], ["Ge", 0.3793, 0.1207, 0.4019], ["Si", 0.1225, 0.8741, 0.4037], ["Ge", 0.384, 0.6122, 0.4031], ["Si", 0.6255, 0.3736, 0.405], ["Ge", 0.8831, 0.1207, 0.4055], ["Si", 0.6093, 0.8766, 0.3966], ["Ge", 0.8831, 0.6238, 0.404], ["Si", 0.9967, 0.2418, 0.3556], ["Ge", 0.2462, 0.9994, 0.3574], ["Si", 0.0033, 0.7493, 0.3585], ["Ge", 0.2451, 0.4981, 0.3579], ["Si", 0.5045, 0.2493, 0.359], ["Ge", 0.7474, 0.003, 0.3586], ["Si", 0.4967, 0.7429, 0.3555], ["Ge", 0.7474, 0.502, 0.3588], ["Si", 0.1223, 0.125, 0.3123], ["Ge", 0.3778, 0.375, 0.3123], ["Si", 0.1223, 0.625, 0.3123], ["Ge", 0.3778, 0.875, 0.3123], ["Si", 0.6223, 0.125, 0.3123], ["Ge", 0.8778, 0.375, 0.3123], ["Si", 0.6223, 0.625, 0.3123], ["Ge", 0.8778, 0.875, 0.3123], ["Si", 0.0027, 0.0, 0.2677], ["Ge", 0.2472, 0.25, 0.2677], ["Si", 0.0027, 0.5, 0.2677], ["Ge", 0.2472, 0.75, 0.2677], ["Si", 0.5027, 0.0, 0.2677], ["Ge", 0.7472, 0.25, 0.2677], ["Si", 0.5027, 0.5, 0.2677], ["Ge", 0.7472, 0.75, 0.2677], ["Si", 0.1223, 0.375, 0.2231], ["Ge", 0.3778, 0.125, 0.2231], ["Si", 0.1223, 0.875, 0.2231], ["Ge", 0.3778, 0.625, 0.2231], ["Si", 0.6223, 0.375, 0.2231], ["Ge", 0.8778, 0.125, 0.2231], ["Si", 0.6223, 0.875, 0.2231], ["Ge", 0.8778, 0.625, 0.2231], ["Si", 0.0027, 0.25, 0.1785], ["Ge", 0.2472, 0.0, 0.1785], ["Si", 0.0027, 0.75, 0.1785], ["Ge", 0.2472, 0.5, 0.1785], ["Si", 0.5027, 0.25, 0.1785], ["Ge", 0.7472, 0.0, 0.1785], ["Si", 0.5027, 0.75, 0.1785], ["Ge", 0.7472, 0.5, 0.1785], ["Si", 0.1223, 0.125, 0.1339], ["Ge", 0.3778, 0.375, 0.1339], ["Si", 0.1223, 0.625, 0.1339], ["Ge", 0.3778, 0.875, 0.1339], ["Si", 0.6223, 0.125, 0.1339], ["Ge", 0.8778, 0.375, 0.1339], ["Si", 0.6223, 0.625, 0.1339], ["Ge", 0.8778, 0.875, 0.1339], ["Si", 0.0036, 0.0037, 0.0908], ["Ge", 0.2587, 0.2393, 0.0883], ["Si", 0.0056, 0.4979, 0.0882], ["Ge", 0.249, 0.7504, 0.0874], ["Si", 0.5019, 0.0011, 0.0872], ["Ge", 0.748, 0.252, 0.0881], ["Si", 0.5009, 0.5074, 0.0896], ["Ge", 0.7492, 0.7443, 0.0895], ["Si", 0.1326, 0.3687, 0.0474], ["Ge", 0.3854, 0.1193, 0.0362], ["Si", 0.1246, 0.8849, 0.0461], ["Ge", 0.3926, 0.6401, 0.0416], ["Si", 0.6244, 0.3874, 0.0464], ["Ge", 0.8866, 0.1303, 0.0456], ["Si", 0.6239, 0.8707, 0.0464], ["Ge", 0.8807, 0.6225, 0.0436], ["Si", 0.0346, 0.2298, 0.0027], ["Ge", 0.2288, 0.0053, 0.9896], ["Si", 0.9797, 0.7809, 0.0072], ["Ge", 0.2789, 0.4824, 0.0053], ["Si", 0.4998, 0.2797, 0.0006], ["Ge", 0.7698, 0.9826, 0.0061], ["Si", 0.535, 0.7464, 0.993], ["Ge", 0.7334, 0.5198, 0.9953], ["O", 0.7848, 0.4259, 0.7686], ["Al", 0.6558, 0.51, 0.7949], ["Al", 0.2158, 0.8828, 0.8831], ["O", 0.1259, 0.1319, 0.9824], ["Al", 0.1251, 0.598, 0.5253], ["Hf", 0.9805, 0.3761, 0.9081], ["Al", 0.5054, 0.2701, 0.7976], ["O", 0.6141, 0.8402, 0.6158], ["O", 0.8459, 0.4313, 0.8661], ["O", 0.5799, 0.3999, 0.6822], ["O", 0.9738, 0.313, 0.9665], ["O", 0.985, 0.2172, 0.8767], ["Hf", 0.258, 0.0163, 0.605], ["O", 0.6073, 0.3819, 0.8262], ["O", 0.8503, 0.8326, 0.5703], ["O", 0.9531, 0.2422, 0.586], ["Al", 0.3902, 0.5346, 0.8251], ["Al", 0.4728, 0.7667, 0.6175], ["Hf", 0.2999, 0.6769, 0.724], ["O", 0.0426, 0.635, 0.8164], ["O", 0.7754, 0.4572, 0.9443], ["Hf", 0.6194, 0.012, 0.7544], ["Al", 0.0338, 0.751, 0.9123], ["Hf", 0.4111, 0.9457, 0.688], ["O", 0.9932, 0.5295, 0.7024], ["O", 0.1568, 0.3369, 0.8044], ["Al", 0.6113, 0.1257, 0.5211], ["Al", 0.0964, 0.7714, 0.7959], ["Al", 0.9249, 0.8975, 0.8548], ["Hf", 0.0512, 0.3518, 0.6915], ["O", 0.3215, 0.8562, 0.7371], ["O", 0.6027, 0.4051, 0.5928], ["O", 0.2371, 0.0227, 0.6726], ["O", 0.0211, 0.7163, 0.5379], ["O", 0.6368, 0.588, 0.7423], ["O", 0.0867, 0.535, 0.4755], ["Al", 0.2536, 0.3148, 0.8565], ["O", 0.2385, 0.6171, 0.5731], ["O", 0.0215, 0.5056, 0.5556], ["O", 0.6024, 0.9703, 0.6919], ["O", 0.6462, 0.2086, 0.6314], ["O", 0.7183, 0.2149, 0.891], ["Al", 0.6348, 0.1292, 0.93], ["Hf", 0.075, 0.1839, 0.8095], ["O", 0.8766, 0.8715, 0.9897], ["O", 0.8333, 0.0458, 0.6348], ["O", 0.497, 0.4894, 0.5004], ["O", 0.2565, 0.9538, 0.9375], ["O", 0.2152, 0.8854, 0.5574], ["Hf", 0.9036, 0.6007, 0.8499], ["O", 0.1486, 0.399, 0.8876], ["O", 0.8731, 0.722, 0.7271], ["O", 0.5334, 0.4708, 0.9131], ["Hf", 0.5366, 0.5414, 0.5602], ["Hf", 0.4737, 0.2476, 0.6087], ["Al", 0.3814, 0.1226, 0.8758], ["O", 0.2059, 0.6461, 0.6687], ["O", 0.2788, 0.3055, 0.4891], ["O", 0.5226, 0.6102, 0.814], ["O", 0.6539, 0.0171, 0.5619], ["O", 0.3779, 0.8721, 0.4628], ["O", 0.0491, 0.7301, 0.9666], ["O", 0.7469, 0.6278, 0.8191], ["O", 0.3602, 0.9505, 0.8669], ["Hf", 0.8135, 0.234, 0.7512], ["Al", 0.4833, 0.9047, 0.9058], ["Al", 0.1873, 0.5644, 0.9003], ["O", 0.4675, 0.7538, 0.6842], ["Hf", 0.8189, 0.5464, 0.7215], ["O", 0.6985, 0.6384, 0.5622], ["O", 0.3542, 0.8676, 0.6248], ["O", 0.5419, 0.031, 0.4846], ["O", 0.587, 0.2527, 0.9599], ["Al", 0.3031, 0.7529, 0.5484], ["O", 0.5061, 0.8939, 0.7916], ["O", 0.7199, 0.0263, 0.9558], ["O", 0.2039, 0.3746, 0.7192], ["O", 0.9893, 0.9637, 0.4958], ["O", 0.3923, 0.5274, 0.6974], ["O", 0.7324, 0.5617, 0.6645], ["O", 0.2231, 0.1531, 0.851], ["Hf", 0.0291, 0.7119, 0.6889], ["O", 0.0677, 0.0113, 0.5995], ["O", 0.5039, 0.064, 0.9101], ["O", 0.8831, 0.2033, 0.8084], ["O", 0.0121, 0.217, 0.7426], ["O", 0.4671, 0.6009, 0.6207], ["O", 0.4976, 0.2208, 0.5432], ["O", 0.8589, 0.461, 0.6069], ["Al", 0.8426, 0.1566, 0.8612], ["O", 0.1329, 0.7213, 0.7437], ["Al", 0.2773, 0.3915, 0.7694], ["O", 0.434, 0.0545, 0.7396], ["O", 0.0457, 0.178, 0.6645], ["O", 0.0184, 0.5707, 0.9041], ["Hf", 0.6809, 0.8306, 0.551], ["O", 0.631, 0.6234, 0.4548], ["O", 0.296, 0.1738, 0.5767], ["O", 0.8203, 0.0065, 0.8579], ["O", 0.8864, 0.3839, 0.4665], ["O", 0.3295, 0.5342, 0.8759], ["O", 0.4202, 0.3181, 0.7496], ["O", 0.7241, 0.2114, 0.4984], ["Al", 0.3859, 0.4272, 0.9219], ["O", 0.3955, 0.3744, 0.9817], ["Hf", 0.0955, 0.0576, 0.711], ["Hf", 0.675, 0.394, 0.8936], ["O", 0.3031, 0.5561, 0.7765], ["Hf", 0.2781, 0.5043, 0.6248], ["O", 0.214, 0.8543, 0.8196], ["O", 0.2439, 0.6992, 0.4988], ["O", 0.9661, 0.8712, 0.7986], ["O", 0.6372, 0.1946, 0.7681], ["O", 0.4454, 0.1351, 0.822], ["Hf", 0.6626, 0.0227, 0.6305], ["O", 0.8452, 0.3395, 0.6928], ["O", 0.4792, 0.8223, 0.9541], ["O", 0.7263, 0.8187, 0.491], ["Al", 0.9955, 0.3879, 0.5908], ["O", 0.4628, 0.7417, 0.5571], ["O", 0.3614, 0.3357, 0.6494], ["O", 0.1738, 0.066, 0.7702], ["O", 0.631, 0.6413, 0.9808], ["O", 0.1305, 0.122, 0.462], ["O", 0.259, 0.5138, 0.9494], ["O", 0.4508, 0.0769, 0.6335], ["O", 0.3689, 0.4088, 0.5726], ["Hf", 0.8913, 0.633, 0.5789], ["Al", 0.8699, 0.8852, 0.7502], ["Hf", 0.6164, 0.7697, 0.8186], ["O", 0.9993, 0.9067, 0.7095], ["O", 0.8914, 0.7571, 0.8811], ["Hf", 0.7264, 0.376, 0.6405], ["O", 0.3713, 0.3727, 0.82], ["O", 0.9661, 0.6995, 0.6298], ["O", 0.7241, 0.8653, 0.7759], ["Hf", 0.341, 0.9765, 0.7935], ["O", 0.5878, 0.8271, 0.8747], ["O", 0.8088, 0.0487, 0.7398], ["O", 0.1884, 0.7252, 0.8959], ["Al", 0.9635, 0.1211, 0.6193], ["Hf", 0.0201, 0.8907, 0.5512], ["O", 0.3641, 0.2789, 0.8977], ["Al", 0.4294, 0.3709, 0.6982], ["O", 0.0557, 0.905, 0.8868], ["Hf", 0.5609, 0.5933, 0.684], ["Al", 0.3469, 0.2809, 0.5365], ["O", 0.1157, 0.4128, 0.6308]]}, "structure_after_r2scan": {"lattice_angstrom": [[11.106, 0.0, 0.0], [0.0, 11.106, 0.0], [0.0, 0.0, 31.114]], "sites_fractional": [["Si", 0.0284, 0.0212, 0.4476], ["Ge", 0.2267, 0.2364, 0.4405], ["Si", 0.985, 0.4723, 0.4443], ["Ge", 0.2674, 0.7636, 0.4446], ["Si", 0.4734, 0.9722, 0.4448], ["Ge", 0.7716, 0.2721, 0.4494], ["Si", 0.5289, 0.5206, 0.45], ["Ge", 0.7239, 0.7449, 0.44], ["Si", 0.111, 0.3689, 0.3972], ["Ge", 0.3786, 0.1234, 0.4021], ["Si", 0.1203, 0.8746, 0.403], ["Ge", 0.3801, 0.6155, 0.4042], ["Si", 0.6229, 0.3744, 0.4052], ["Ge", 0.8785, 0.1228, 0.4053], ["Si", 0.6083, 0.8753, 0.3972], ["Ge", 0.8816, 0.6263, 0.4044], ["Si", 0.9955, 0.2417, 0.3552], ["Ge", 0.2466, 0.9995, 0.3572], ["Si", 0.002, 0.749, 0.3578], ["Ge", 0.245, 0.4978, 0.3577], ["Si", 0.5041, 0.25, 0.3583], ["Ge", 0.7461, 0.0013, 0.358], ["Si", 0.4956, 0.7429, 0.3554], ["Ge", 0.7467, 0.5019, 0.3587], ["Si", 0.1223, 0.125, 0.3123], ["Ge", 0.3778, 0.375, 0.3123], ["Si", 0.1223, 0.625, 0.3123], ["Ge", 0.3778, 0.875, 0.3123], ["Si", 0.6223, 0.125, 0.3123], ["Ge", 0.8778, 0.375, 0.3123], ["Si", 0.6223, 0.625, 0.3123], ["Ge", 0.8778, 0.875, 0.3123], ["Si", 0.0027, 0.0, 0.2677], ["Ge", 0.2472, 0.25, 0.2677], ["Si", 0.0027, 0.5, 0.2677], ["Ge", 0.2472, 0.75, 0.2677], ["Si", 0.5027, 0.0, 0.2677], ["Ge", 0.7472, 0.25, 0.2677], ["Si", 0.5027, 0.5, 0.2677], ["Ge", 0.7472, 0.75, 0.2677], ["Si", 0.1223, 0.375, 0.2231], ["Ge", 0.3778, 0.125, 0.2231], ["Si", 0.1223, 0.875, 0.2231], ["Ge", 0.3778, 0.625, 0.2231], ["Si", 0.6223, 0.375, 0.2231], ["Ge", 0.8778, 0.125, 0.2231], ["Si", 0.6223, 0.875, 0.2231], ["Ge", 0.8778, 0.625, 0.2231], ["Si", 0.0027, 0.25, 0.1785], ["Ge", 0.2472, 0.0, 0.1785], ["Si", 0.0027, 0.75, 0.1785], ["Ge", 0.2472, 0.5, 0.1785], ["Si", 0.5027, 0.25, 0.1785], ["Ge", 0.7472, 0.0, 0.1785], ["Si", 0.5027, 0.75, 0.1785], ["Ge", 0.7472, 0.5, 0.1785], ["Si", 0.1223, 0.125, 0.1339], ["Ge", 0.3778, 0.375, 0.1339], ["Si", 0.1223, 0.625, 0.1339], ["Ge", 0.3778, 0.875, 0.1339], ["Si", 0.6223, 0.125, 0.1339], ["Ge", 0.8778, 0.375, 0.1339], ["Si", 0.6223, 0.625, 0.1339], ["Ge", 0.8778, 0.875, 0.1339], ["Si", 0.0019, 0.0045, 0.0908], ["Ge", 0.258, 0.2402, 0.0878], ["Si", 0.0035, 0.4986, 0.0886], ["Ge", 0.2475, 0.7515, 0.0877], ["Si", 0.5005, 0.0015, 0.0872], ["Ge", 0.7471, 0.2525, 0.0887], ["Si", 0.4987, 0.5076, 0.0896], ["Ge", 0.7481, 0.7447, 0.09], ["Si", 0.1275, 0.3676, 0.0472], ["Ge", 0.384, 0.1186, 0.0345], ["Si", 0.1208, 0.8833, 0.0459], ["Ge", 0.3871, 0.6389, 0.041], ["Si", 0.6214, 0.3857, 0.0464], ["Ge", 0.8822, 0.1297, 0.0453], ["Si", 0.6214, 0.8699, 0.0469], ["Ge", 0.8789, 0.623, 0.0434], ["Si", 0.0302, 0.2286, 0.0029], ["Ge", 0.2225, 0.0051, 0.99], ["Si", 0.9743, 0.7829, 0.0068], ["Ge", 0.2717, 0.4816, 0.006], ["Si", 0.4959, 0.2829, 0.9994], ["Ge", 0.7648, 0.9815, 0.0067], ["Si", 0.5305, 0.7459, 0.9944], ["Ge", 0.7268, 0.522, 0.9976], ["O", 0.7707, 0.4223, 0.7701], ["Al", 0.6412, 0.5076, 0.7961], ["Al", 0.2038, 0.8796, 0.8836], ["O", 0.1207, 0.1314, 0.9815], ["Al", 0.1128, 0.6027, 0.5246], ["Hf", 0.9656, 0.3744, 0.9088], ["Al", 0.4903, 0.2689, 0.7978], ["O", 0.5998, 0.8431, 0.6145], ["O", 0.8274, 0.4299, 0.868], ["O", 0.5688, 0.3955, 0.6797], ["O", 0.9652, 0.3094, 0.9666], ["O", 0.9714, 0.2167, 0.8764], ["Hf", 0.245, 0.0224, 0.6051], ["O", 0.5886, 0.3802, 0.8262], ["O", 0.8378, 0.8409, 0.5689], ["O", 0.8971, 0.2668, 0.6026], ["Al", 0.3764, 0.5314, 0.8254], ["Al", 0.4595, 0.7673, 0.6178], ["Hf", 0.2869, 0.6738, 0.7245], ["O", 0.0249, 0.6313, 0.8156], ["O", 0.766, 0.4551, 0.9465], ["Hf", 0.6053, 0.01, 0.7546], ["Al", 0.0212, 0.7478, 0.9119], ["Hf", 0.3968, 0.9451, 0.6878], ["O", 0.978, 0.5298, 0.7006], ["O", 0.1413, 0.3356, 0.8048], ["Al", 0.6042, 0.1297, 0.5211], ["Al", 0.0828, 0.7672, 0.7957], ["Al", 0.913, 0.8949, 0.8547], ["Hf", 0.0362, 0.3511, 0.6908], ["O", 0.3085, 0.8531, 0.7365], ["O", 0.5954, 0.4105, 0.5924], ["O", 0.2205, 0.0202, 0.6725], ["O", 0.0114, 0.7241, 0.5369], ["O", 0.6233, 0.5838, 0.7428], ["O", 0.0808, 0.5334, 0.4758], ["Al", 0.2388, 0.3144, 0.857], ["O", 0.2246, 0.6199, 0.5721], ["O", 0.0075, 0.5112, 0.5552], ["O", 0.587, 0.9722, 0.6917], ["O", 0.6344, 0.2075, 0.6301], ["O", 0.7046, 0.2102, 0.89], ["Al", 0.6224, 0.1272, 0.9295], ["Hf", 0.0608, 0.1831, 0.81], ["O", 0.872, 0.8732, 0.9883], ["O", 0.8202, 0.0387, 0.6366], ["O", 0.4908, 0.4913, 0.4998], ["O", 0.2487, 0.9511, 0.9375], ["O", 0.2007, 0.8907, 0.5582], ["Hf", 0.8879, 0.5973, 0.8503], ["O", 0.1333, 0.3966, 0.8883], ["O", 0.859, 0.7202, 0.7268], ["O", 0.5198, 0.4764, 0.913], ["Hf", 0.5267, 0.5461, 0.5595], ["Hf", 0.4632, 0.253, 0.6091], ["Al", 0.367, 0.1214, 0.8762], ["O", 0.1959, 0.6418, 0.6688], ["O", 0.2739, 0.3052, 0.4882], ["O", 0.5072, 0.61, 0.8143], ["O", 0.6463, 0.0224, 0.5622], ["O", 0.3736, 0.876, 0.4631], ["O", 0.0407, 0.7289, 0.9659], ["O", 0.7327, 0.6266, 0.8194], ["O", 0.3467, 0.9488, 0.8667], ["Hf", 0.7988, 0.2326, 0.7517], ["Al", 0.4681, 0.9038, 0.9073], ["Al", 0.1738, 0.5612, 0.9013], ["O", 0.4575, 0.7542, 0.6827], ["Hf", 0.8049, 0.5419, 0.7223], ["O", 0.6847, 0.6466, 0.5614], ["O", 0.3419, 0.871, 0.6243], ["O", 0.5391, 0.0284, 0.4857], ["O", 0.5775, 0.2612, 0.9557], ["Al", 0.289, 0.7576, 0.5482], ["O", 0.4918, 0.8905, 0.7912], ["O", 0.7067, 0.0298, 0.9578], ["O", 0.1851, 0.3771, 0.7199], ["O", 0.9808, 0.9667, 0.4935], ["O", 0.3866, 0.5267, 0.7014], ["O", 0.7205, 0.5581, 0.666], ["O", 0.2091, 0.1523, 0.8518], ["Hf", 0.0147, 0.7103, 0.6889], ["O", 0.0509, 0.0321, 0.5951], ["O", 0.489, 0.0636, 0.911], ["O", 0.8689, 0.2014, 0.8084], ["O", 0.9979, 0.2149, 0.7432], ["O", 0.4505, 0.6003, 0.6208], ["O", 0.4892, 0.2225, 0.5439], ["O", 0.8428, 0.484, 0.6065], ["Al", 0.8292, 0.1551, 0.8611], ["O", 0.1198, 0.7187, 0.7434], ["Al", 0.2619, 0.3907, 0.7694], ["O", 0.4191, 0.052, 0.7401], ["O", 0.0342, 0.176, 0.6652], ["O", 0.0047, 0.5687, 0.9043], ["Hf", 0.6676, 0.8376, 0.5492], ["O", 0.6331, 0.6202, 0.4565], ["O", 0.2843, 0.1787, 0.5766], ["O", 0.81, 0.0047, 0.8577], ["O", 0.883, 0.3842, 0.4658], ["O", 0.3142, 0.5286, 0.876], ["O", 0.4047, 0.3153, 0.7492], ["O", 0.7176, 0.215, 0.4982], ["Al", 0.3738, 0.4274, 0.9221], ["O", 0.3888, 0.3756, 0.9818], ["Hf", 0.0815, 0.056, 0.712], ["Hf", 0.6597, 0.3894, 0.8988], ["O", 0.2869, 0.555, 0.7776], ["Hf", 0.2649, 0.5063, 0.6232], ["O", 0.2013, 0.8499, 0.8193], ["O", 0.2319, 0.707, 0.4982], ["O", 0.9533, 0.8678, 0.7985], ["O", 0.6223, 0.1924, 0.7683], ["O", 0.4316, 0.1333, 0.8224], ["Hf", 0.6494, 0.0229, 0.6305], ["O", 0.8326, 0.3412, 0.6942], ["O", 0.4723, 0.8215, 0.9557], ["O", 0.7225, 0.8194, 0.4905], ["Al", 0.9739, 0.402, 0.5928], ["O", 0.4479, 0.7423, 0.5573], ["O", 0.3477, 0.3428, 0.6494], ["O", 0.1608, 0.0643, 0.7707], ["O", 0.6278, 0.6429, 0.9808], ["O", 0.1292, 0.1196, 0.4611], ["O", 0.2477, 0.5119, 0.95], ["O", 0.4338, 0.0815, 0.6336], ["O", 0.359, 0.4112, 0.5719], ["Hf", 0.8797, 0.647, 0.5776], ["Al", 0.8557, 0.8822, 0.7504], ["Hf", 0.6014, 0.7686, 0.8192], ["O", 0.9857, 0.9057, 0.7102], ["O", 0.8787, 0.7546, 0.8808], ["Hf", 0.7241, 0.3731, 0.6373], ["O", 0.3548, 0.3699, 0.8197], ["O", 0.9589, 0.7102, 0.6288], ["O", 0.7106, 0.863, 0.7765], ["Hf", 0.3271, 0.974, 0.7938], ["O", 0.5714, 0.8287, 0.8747], ["O", 0.7934, 0.0459, 0.7402], ["O", 0.1758, 0.7216, 0.8952], ["Al", 0.9429, 0.1258, 0.6219], ["Hf", 0.0078, 0.8996, 0.5496], ["O", 0.3513, 0.2785, 0.8978], ["Al", 0.4206, 0.3706, 0.6982], ["O", 0.0441, 0.9022, 0.8866], ["Hf", 0.5498, 0.5913, 0.6839], ["Al", 0.3387, 0.283, 0.5362], ["O", 0.1005, 0.4128, 0.6298]]}, "definitions": "The barrier for holes is the channel's valence edge less the insulator's, and that for electrons is the insulator's conduction edge less the channel's. By our own rule, the glass's valence edge passes over one filled level for every 20 anions, which in oxides usually puts it 0.2 to 0.7 eV under the highest, and with nitrogen can put it further. Its conduction edge passes over up to as many empty levels that are spread over fewer than ten atoms.", "run_times": ["r²SCAN and HSE06 on the channel's crystal in our DFT code (8 atoms): 40 s on 16 vCPUs (AMD EPYC).", "melt, quench and vibrations of the glass with PET-MAD, 6 runs (110 atoms): 1,183 to 3,055 s each on 4 vCPUs (AMD EPYC, Intel Xeon).", "r²SCAN relaxation of the glass in our DFT code, 6 runs (110 atoms): 103 to 421 s each on 16 vCPUs (AMD EPYC, Intel Xeon).", "levels of the glass in our DFT code, once with HSE06 and twice with dielectric-dependent PBE0, 6 runs (110 atoms): 289 to 497 s each on 16 vCPUs (AMD EPYC).", "melt and quench of the insulator on the channel with PET-MAD, 10 runs (236 atoms): 584 to 1,478 s each on 16 vCPUs (AMD EPYC, Intel Xeon).", "r²SCAN relaxation of the stack in our DFT code, 10 runs (236 atoms): 184 to 511 s each on 16 vCPUs (AMD EPYC, Intel Xeon)."]}